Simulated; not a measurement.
{"material": "amorphous SiO₂/largely crystalline HfO₂ with an oxide layer of 50% Al and 50% Tm", "family": "dipole layers between amorphous silica and largely crystalline hafnia", "design": {"dopant": "Tm", "codopant": "Al", "share": 50}, "added_cations_1e14_per_cm2": {"Al": 3.63, "Tm": 3.63}, "method": "Learned potentials made this structure. NEP89 quenched the two films, and PET-MAD relaxed them, and then, with every mass set to 25 u, melted the middle of the stack at 5000 K, held it at 3200 K for 4.5 ps, cooled it to 1400 K in 9 ps and then to 100 K, and relaxed it. r²SCAN in our DFT code at 500 eV (PAW, Γ point, dipole correction) then relaxed it for up to 12 steps, towards 0.12 eV/Å. Atoms tagged 0 stayed where the potentials put them, and those tagged 2 moved as one body. The undoped stacks' and crystalline oxides' values were calculated beforehand in our DFT code, with the same PAW files. A threshold shift is the vacuum step of a blank, which is the same stack with a layer of HfO₂, less this stack's. The learned potential is poor for open 4f shells, so it melted Lu in place of Tm, and only the DFT relaxation tells the two apart. There Tm is trivalent, with its 4f electrons held in the core, so their levels are left out of the gap.", "check_against_measurements": "This method missed its check: for six elements, differences between mean shifts were 0.32 V off, where 0.25 was allowed and predicting no change gives 0.44. That supports a large change's direction, and not its size. The other quantities are unchecked. Measured with Al alone, in other stacks: +40 mV for each 10¹⁴/cm² (Suarez-Segovia et al., IEEE Electron Device Letters), and +0.12 V for 0.56 nm of its oxide (Zheng et al., IEEE Transactions on Electron Devices, 2022). No measured shift was compared for Tm.", "limits": "There is no silicon channel, gate metal or fixed charge, and the layer was put at the interface by hand. The potentials have no explicit long-range electrostatics. PET-MAD's energies favour large dipoles more than r²SCAN's do, so it probably exaggerates differences between layers. The slab's free faces can set its gap. The melt's height is fixed by an assumed volume for each oxide, which the added thickness mostly repeats.", "note": "This is one small glass. Its step scatters from glass to glass by 0.6 to 1.2 V, depending on the layer, so only the mean of many is a prediction. A state's shares are as our DFT code divides it among the atoms, and another division would give other shares.", "caution": "Some of these results are doubtful; see the notes after them.", "zero_of_the_shifts": "The blank only adds HfO₂ to HfO₂, which should shift nothing, yet its vacuum step lies 0.26 ± 0.05 V from that of the stack with no layer, for an unknown cause. So the zero of these shifts is unsure by about that much, and those from the blank were mostly more negative than the measured ones. This layer's mean shift is negative from the blank and positive from the stack with no layer, so the calculation doesn't show which way it moves a threshold.", "threshold_shift_of_all_cells_V": {"mean": -0.088, "standard_error": 0.086, "cells": 127, "mean_from_the_stack_with_no_layer": 0.173}, "r2SCAN": {"vacuum_step_hafnia_less_silica_eV": -0.975, "slab_gap_eV": 4.432, "highest_filled_state_shares": {"O": 0.95, "Si": 0.0, "Hf": 0.05, "Tm": 0.0, "Al": 0.0}, "lowest_empty_state_shares": {"O": 0.42, "Si": 0.0, "Hf": 0.56, "Tm": 0.01, "Al": 0.01}, "threshold_shift_V": -0.545, "largest_force_left_eV_per_angstrom": 0.108, "dopants": {"Al": {"effective_coordination_number": 4.11, "oxygen_bond_angstrom": 1.783, "share_of_its_oxygens_on_Si": 0.31, "share_of_its_oxygens_on_Hf": 0.75}, "Tm": {"effective_coordination_number": 5.47, "oxygen_bond_angstrom": 2.232, "share_of_its_oxygens_on_Si": 0.41, "share_of_its_oxygens_on_Hf": 0.76}}, "Si_O_Si_bridges": 43, "oxygens_on_one_Si": 10, "O_O_bonds": 0}, "structure_from_the_learned_potentials": {"cell_angstrom": [10.5, 10.5, 29.0], "elements": "O Si O Si O O O Si O O Si Si O O Si Si O Si O Si O O O O O O Si O O Si Si O Si O O O O O O O O O Si O Si Si Si Si O O O O O O O O Si Si O O O O Si Si O O Si O O O O Si O O Hf O Hf O O O O O O O Hf Hf O Hf O O O O O O O O O O O Hf O Hf O O O Hf Hf O Hf O Hf O O O O Hf O O O O O Hf Hf Hf O Hf O Hf O O O O O Hf Hf O Hf Hf Hf O Hf O Hf O Tm O O O O Al Tm O Al O O O O Al Tm Tm O O Al O", "tags": "10011010111001110001011000111001110010000001100101111000100010110011111012112111111111122212211122222221211122212221212122211111222121122221112211111111111111111111", "positions_angstrom": [[6.183, 1.443, 12.572], [8.084, 5.656, 6.682], [2.458, 1.23, 7.879], [0.762, 1.667, 12.11], [4.075, 6.133, 10.02], [4.621, 7.228, 5.588], [2.552, 3.102, 9.905], [8.967, 0.831, 7.267], [3.88, 7.227, 12.405], [5.687, 8.19, 10.628], [3.045, 3.421, 11.408], [7.81, 8.662, 6.884], [7.625, 8.585, 8.517], [8.352, 6.658, 10.689], [3.073, 6.349, 11.274], [6.599, 9.204, 9.686], [8.011, 5.58, 8.311], [2.859, 3.557, 5.85], [8.404, 7.239, 6.356], [8.036, 6.564, 12.277], [5.014, 1.647, 7.325], [0.283, 7.167, 17.84], [10.014, 2.813, 12.342], [6.356, 9.006, 6.252], [0.539, 3.223, 8.047], [4.599, 8.04, 8.051], [6.04, 2.52, 11.378], [9.484, 4.392, 10.254], [1.249, 4.957, 18.887], [5.016, 5.669, 6.002], [3.93, 6.607, 8.477], [7.42, 9.99, 10.795], [1.224, 7.406, 9.287], [2.646, 4.924, 11.866], [9.648, 1.973, 6.318], [4.716, 5.544, 7.58], [0.766, 0.988, 10.64], [10.43, 6.488, 9.035], [6.643, 5.344, 5.918], [5.637, 10.237, 8.841], [2.336, 6.854, 8.235], [2.965, 3.714, 7.461], [6.07, 1.26, 8.472], [7.408, 3.401, 11.48], [5.478, 7.726, 12.174], [10.417, 3.417, 6.528], [4.815, 8.59, 6.522], [1.589, 10.452, 14.536], [9.85, 0.458, 8.561], [9.929, 9.398, 11.009], [8.449, 0.223, 13.254], [2.152, 2.46, 12.352], [1.768, 7.154, 10.806], [3.967, 4.629, 5.255], [7.546, 1.38, 7.825], [0.984, 8.976, 9.127], [7.322, 1.239, 13.735], [3.644, 0.997, 6.737], [3.87, 9.921, 6.306], [9.304, 4.615, 6.298], [4.632, 3.286, 11.643], [1.226, 3.705, 5.546], [9.062, 5.8, 9.519], [8.926, 3.866, 11.664], [8.76, 9.914, 6.479], [3.258, 1.998, 5.49], [0.091, 10.19, 9.805], [6.42, 6.401, 12.442], [5.954, 2.112, 9.826], [8.842, 5.146, 12.768], [0.694, 0.649, 13.368], [2.073, 2.758, 8.413], [0.929, 3.631, 15.958], [3.164, 9.032, 21.924], [4.582, 6.011, 16.996], [3.159, 4.592, 17.294], [1.412, 7.918, 22.209], [8.583, 10.367, 19.848], [6.859, 9.799, 18.158], [3.232, 0.105, 14.388], [2.665, 2.1, 17.92], [1.275, 7.63, 20.131], [8.842, 4.967, 18.78], [4.84, 9.583, 16.303], [3.162, 0.995, 19.679], [8.655, 8.848, 18.3], [7.134, 2.174, 18.018], [10.162, 0.005, 23.312], [8.411, 4.103, 23.738], [4.91, 4.102, 23.745], [10.219, 2.155, 18.068], [8.414, 1.297, 23.687], [1.414, 9.357, 23.736], [6.262, 6.912, 18.171], [5.02, 0.06, 19.693], [4.751, 2.281, 16.126], [10.161, 9.033, 21.922], [8.41, 9.355, 23.738], [4.911, 6.546, 23.688], [3.163, 5.252, 23.314], [10.159, 1.256, 21.727], [3.164, 0.002, 23.314], [1.409, 6.547, 23.681], [8.689, 7.559, 19.821], [1.408, 1.298, 23.684], [10.343, 0.9, 19.686], [10.314, 6.18, 19.64], [7.78, 2.743, 14.267], [6.662, 0.003, 23.314], [3.164, 3.783, 21.923], [8.41, 2.667, 22.212], [3.165, 10.096, 18.064], [6.658, 3.784, 21.924], [3.164, 1.256, 21.732], [4.912, 9.354, 23.741], [3.66, 0.732, 16.285], [6.656, 6.506, 21.732], [1.458, 8.895, 14.807], [6.659, 9.034, 21.922], [1.571, 2.448, 20.143], [10.161, 6.505, 21.728], [8.41, 7.918, 22.212], [6.66, 5.252, 23.316], [6.659, 2.755, 16.124], [5.064, 7.916, 20.164], [4.967, 8.931, 18.397], [10.406, 9.826, 18.122], [1.62, 8.68, 18.526], [1.414, 4.105, 23.738], [3.163, 6.506, 21.73], [4.915, 1.297, 23.69], [5.304, 7.205, 15.559], [8.413, 6.544, 23.682], [1.277, 5.583, 16.69], [3.098, 3.995, 19.194], [10.163, 3.781, 21.923], [4.912, 7.916, 22.213], [1.413, 2.667, 22.21], [10.163, 5.253, 23.311], [4.683, 5.222, 19.328], [6.898, 0.917, 19.59], [1.516, 10.28, 19.967], [4.911, 2.666, 22.214], [6.66, 1.258, 21.73], [9.66, 3.902, 14.791], [8.394, 7.968, 12.96], [2.707, 6.444, 15.643], [8.524, 2.426, 20.062], [9.935, 5.73, 15.708], [5.862, 6.398, 19.852], [3.552, 8.172, 14.629], [3.406, 7.586, 17.955], [8.722, 3.19, 18.384], [8.173, 8.034, 16.522], [4.473, 2.602, 19.996], [6.759, 0.686, 15.164], [6.157, 4.714, 16.444], [1.129, 2.258, 17.006], [8.011, 5.872, 16.925], [6.661, 8.947, 15.249], [5.557, 8.792, 13.371], [1.469, 0.881, 15.93], [8.56, 9.501, 12.022], [8.55, 3.644, 16.575]]}, "structure_after_r2SCAN": {"cell_angstrom": [10.5, 10.5, 29.0], "elements": "O Si O Si O O O Si O O Si Si O O Si Si O Si O Si O O O O O O Si O O Si Si O Si O O O O O O O O O Si O Si Si Si Si O O O O O O O O Si Si O O O O Si Si O O Si O O O O Si O O Hf O Hf O O O O O O O Hf Hf O Hf O O O O O O O O O O O Hf O Hf O O O Hf Hf O Hf O Hf O O O O Hf O O O O O Hf Hf Hf O Hf O Hf O O O O O Hf Hf O Hf Hf Hf O Hf O Hf O Tm O O O O Al Tm O Al O O O O Al Tm Tm O O Al O", "tags": "10011010111001110001011000111001110010000001100101111000100010110011111012112111111111122212211122222221211122212221212122211111222121122221112211111111111111111111", "positions_angstrom": [[6.153, 1.39, 12.445], [8.084, 5.656, 6.682], [2.458, 1.23, 7.879], [0.727, 1.655, 12.039], [4.055, 6.089, 10.007], [4.621, 7.228, 5.588], [2.546, 3.108, 9.902], [8.967, 0.831, 7.267], [3.891, 7.193, 12.359], [5.682, 8.143, 10.56], [3.007, 3.419, 11.416], [7.81, 8.662, 6.884], [7.625, 8.585, 8.517], [8.357, 6.671, 10.661], [3.051, 6.323, 11.256], [6.593, 9.19, 9.671], [8.011, 5.58, 8.311], [2.859, 3.557, 5.85], [8.404, 7.239, 6.356], [8.035, 6.546, 12.24], [5.014, 1.647, 7.325], [0.229, 7.113, 17.627], [9.957, 2.771, 12.241], [6.356, 9.006, 6.252], [0.539, 3.223, 8.047], [4.599, 8.04, 8.051], [5.988, 2.537, 11.33], [9.464, 4.377, 10.202], [1.173, 4.901, 18.686], [5.016, 5.669, 6.002], [3.93, 6.607, 8.477], [7.42, 9.948, 10.789], [1.223, 7.406, 9.283], [2.585, 4.918, 11.866], [9.648, 1.973, 6.318], [4.716, 5.544, 7.58], [0.807, 0.995, 10.566], [10.43, 6.488, 9.035], [6.643, 5.344, 5.918], [5.637, 10.237, 8.841], [2.336, 6.854, 8.235], [2.965, 3.714, 7.461], [6.07, 1.26, 8.472], [7.349, 3.424, 11.405], [5.476, 7.704, 12.11], [10.417, 3.417, 6.528], [4.815, 8.59, 6.522], [1.49, 10.401, 14.408], [9.85, 0.458, 8.561], [9.946, 9.426, 11.012], [8.399, 0.168, 13.244], [2.099, 2.457, 12.34], [1.766, 7.164, 10.802], [3.967, 4.629, 5.255], [7.546, 1.38, 7.825], [0.984, 8.976, 9.127], [7.262, 1.208, 13.631], [3.644, 0.997, 6.737], [3.87, 9.921, 6.306], [9.304, 4.615, 6.298], [4.593, 3.297, 11.658], [1.226, 3.705, 5.546], [9.064, 5.802, 9.506], [8.876, 3.841, 11.59], [8.76, 9.914, 6.479], [3.258, 1.998, 5.49], [0.1, 10.192, 9.789], [6.421, 6.388, 12.402], [5.886, 2.154, 9.78], [8.818, 5.114, 12.698], [0.595, 0.597, 13.244], [2.073, 2.758, 8.413], [0.888, 3.592, 15.786], [3.073, 8.971, 21.69], [4.521, 5.966, 16.795], [3.091, 4.559, 17.1], [1.321, 7.857, 21.976], [8.471, 10.322, 19.632], [6.767, 9.771, 17.883], [3.119, 0.085, 14.193], [2.601, 2.067, 17.708], [1.193, 7.588, 19.904], [8.767, 4.915, 18.587], [4.727, 9.574, 16.079], [3.068, 0.945, 19.459], [8.565, 8.819, 18.108], [7.016, 2.166, 17.822], [10.072, -0.056, 23.079], [8.32, 4.042, 23.505], [4.819, 4.041, 23.512], [10.121, 2.111, 17.855], [8.323, 1.236, 23.454], [1.324, 9.296, 23.503], [6.199, 6.857, 17.964], [4.934, 0.007, 19.468], [4.649, 2.287, 15.874], [10.071, 8.971, 21.69], [8.32, 9.293, 23.505], [4.821, 6.484, 23.455], [3.073, 5.191, 23.081], [10.068, 1.194, 21.494], [3.073, -0.06, 23.082], [1.318, 6.485, 23.448], [8.599, 7.503, 19.593], [1.317, 1.237, 23.451], [10.246, 0.844, 19.463], [10.241, 6.135, 19.417], [7.712, 2.723, 14.103], [6.572, -0.058, 23.081], [3.074, 3.722, 21.69], [8.32, 2.606, 21.979], [3.078, 10.062, 17.851], [6.567, 3.722, 21.691], [3.073, 1.194, 21.499], [4.822, 9.292, 23.508], [3.577, 0.734, 16.079], [6.566, 6.445, 21.499], [1.385, 8.852, 14.719], [6.569, 8.973, 21.689], [1.478, 2.393, 19.912], [10.071, 6.444, 21.495], [8.32, 7.857, 21.979], [6.57, 5.19, 23.083], [6.556, 2.752, 15.941], [4.979, 7.865, 19.93], [4.877, 8.898, 18.176], [10.311, 9.787, 17.914], [1.53, 8.648, 18.303], [1.324, 4.043, 23.505], [3.073, 6.445, 21.497], [4.825, 1.235, 23.457], [5.283, 7.215, 15.418], [8.323, 6.482, 23.449], [1.233, 5.556, 16.494], [3.031, 3.957, 18.991], [10.072, 3.72, 21.69], [4.821, 7.854, 21.98], [1.323, 2.606, 21.977], [10.072, 5.191, 23.078], [4.626, 5.174, 19.111], [6.793, 0.877, 19.363], [1.425, 10.234, 19.747], [4.82, 2.604, 21.982], [6.57, 1.196, 21.497], [9.618, 3.854, 14.634], [8.409, 7.936, 12.935], [2.676, 6.391, 15.434], [8.432, 2.371, 19.838], [9.885, 5.684, 15.523], [5.796, 6.354, 19.638], [3.518, 8.177, 14.525], [3.322, 7.556, 17.725], [8.629, 3.149, 18.18], [8.143, 7.978, 16.348], [4.399, 2.545, 19.774], [6.671, 0.698, 15.057], [6.085, 4.701, 16.228], [1.051, 2.226, 16.833], [7.934, 5.835, 16.731], [6.636, 8.956, 15.137], [5.556, 8.818, 13.25], [1.375, 0.847, 15.773], [8.565, 9.466, 12.007], [8.466, 3.613, 16.394]]}, "notes_on_the_results": {"known_limit": "Where our DFT code holds a lanthanide's 4f shell in the core, it uses pslibrary's PAW files with an added f projector. That projector was set by agreement with VASP, so a repeat in VASP isn't wholly independent. "}, "run_times": ["melt and quench of 2 cells with the learned potential PET-MAD, 64 runs (164 atoms): 3,037 to 5,929 s each on 4 vCPUs (AMD EPYC, Intel Xeon).", "r²SCAN relaxation in our DFT code, 127 runs (164 atoms): 94 to 840 s each on 16 vCPUs (AMD EPYC, Intel Xeon).", "HSE06 single point in our DFT code, 4 runs (164 atoms): 530 to 1,198 s each on 16 vCPUs (AMD EPYC, Intel Xeon)."]}